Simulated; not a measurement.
{"formula": "CsLi3(NO3)4", "space_group": "R32", "property": "Bader charges", "method": {"name": "r²SCAN, with Bader's analysis of the density", "program": "our DFT code", "known_error": "In our tests on over 100 crystals, our DFT code's and VASP's mean charges of an element differed by 0.01 e in the median, and by about 0.3 e at most, in perchlorates, where our DFT code's match a calculation with all the electrons."}, "notes": ["A Bader charge is not an oxidation state: in a salt it's usually smaller, and in an alloy it also counts how the atoms share the space.", "Our own script averages the atoms' charges, and gives any maximum of the density on a bond between two like atoms of a non-metal or metalloid to those atoms.", "The remaining notes are on the crystal's structure and ground state.", "The gap in r²SCAN is typically 20 to 30% too narrow, by our tests."], "structure": {"cell": {"a": 9.772, "c": 8.892}, "sites": [["Cs", "3a", 0, 0, 0], ["Li", "9d", 0.5363, 0, 0], ["N", "3b", 0, 0, 0.5], ["N", "9e", 0.4611, 0, 0.5], ["O", "9e", 0.5909, 0, 0.5], ["O", "9e", 0.8716, 0, 0.5], ["O", "18f", 0.0087, 0.2194, 0.7772]], "relaxed_in": "r²SCAN", "starting_structure": "a calculated one from the Alexandria database"}, "values": {"mean_charges_e": {"Cs": 0.91, "Li": 0.93, "N": 0.89, "O": -0.61}, "mean_basin_volumes_Å3": {"Cs": 29.6, "Li": 3.5, "N": 5.7, "O": 15.2}}, "ground_state": {"method": "r²SCAN", "program": "our DFT code", "energy_above_hull_meV_per_atom": 70, "magnetic_order": "none"}, "run_times": {"this_property": ["Our DFT code, r²SCAN single point with Bader charges (20 atoms, 160 k-points): 27 s on 4 vCPUs (Intel Xeon)."]}}